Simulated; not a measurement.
{"formula": "Pd3Pt4Zn2", "space_group": "C2/m", "property": "electric field gradients and quadrupole couplings", "method": {"name": "r²SCAN", "program": "our DFT code", "known_error": "These runs use's own PAW data, which differ from the ground state's."}, "notes": ["The gradients are for atoms at rest. Vzz is the tensor's principal value of largest size. A coupling is the size of eQVzz/h, for the isotope's tabulated quadrupole moment Q (Stone, IAEA, INDC(NDS)-0833, 2021). A site's number counts its element's sites in the structure's order.", "Spin–orbit coupling is left out, which can move the gradients at and beside Pt. In our tests it moved some heavy elements' by next to nothing, and Bi's in Bi₂Se₃ by over half."], "caution": "Some of these results are doubtful; see the notes after them.", "values": {"sites": {"Pd1": {"Vzz_1e21_V_per_m2": -3.6, "asymmetry": 0.48, "isotope": "105Pd", "quadrupole_coupling_size_MHz": 57.5, "highest_NQR_line_MHz": 16.6}, "Pd2": {"Vzz_1e21_V_per_m2": 2.6, "asymmetry": 0.19, "isotope": "105Pd", "quadrupole_coupling_size_MHz": 41.6, "highest_NQR_line_MHz": 12.4}, "Pt1": {"Vzz_1e21_V_per_m2": 2.95, "asymmetry": 0.43, "Vzz_axis": "at 51° to its shortest bond (to Zn)"}, "Pt2": {"Vzz_1e21_V_per_m2": 2.63, "asymmetry": 0.34, "Vzz_axis": "along b (towards a neighbouring Pt)"}, "Zn": {"Vzz_1e21_V_per_m2": -4.58, "asymmetry": 0.41, "isotope": "67Zn", "quadrupole_coupling_size_MHz": 13.5, "highest_NQR_line_MHz": 3.93}}}, "structure": {"cell": {"a": 14.357, "b": 2.769, "c": 7.356, "beta": 114.65}, "sites": [["Pd", "2a", 0, 0, 0], ["Pd", "4i", 0.1572, 0, 0.7014], ["Pt", "4i", 0.182, 0, 0.3307], ["Pt", "4i", 0.4839, 0, 0.6668], ["Zn", "4i", 0.34, 0, 0.9941]], "relaxed_in": "r²SCAN", "starting_structure": "a calculated one from the Alexandria database"}, "ground_state": {"method": "r²SCAN", "program": "our DFT code", "energy_above_hull_meV_per_atom": 49, "magnetic_order": "none"}, "notes_on_the_results": {"notes": ["At Pt1, a coarser mesh of k-points changes the gradient by 15%.", "At Pt2, a coarser mesh of k-points changes the gradient by 17%.", "By Löwdin's projections in our DFT code, Pt1's d orbitals hold 9.07 electrons, and dxy + dx²−y² − (dxz + dyz)/2 − dz² is −0.05, with z along the axis of Vzz; Pt2's d orbitals hold 9.02 electrons, and dxy + dx²−y² − (dxz + dyz)/2 − dz² is +0.07, with z along the axis of Vzz. These counts move charge from anions to cations, so they compare only between sites with like neighbours, and to about 0.03 electron. A positive imbalance makes Vzz more positive, but uneven p orbitals, which aren't counted, often outweigh it.", "The gradient at Pd1, Pd2, Pt1 and Pt2 is what is left of large parts that cancel. In our repeats of gradients over 0.3 × 10²¹ V/m² that passed our other checks, our DFT code's and VASP's sizes differed by over a quarter at 3 of 36 sites of Pd.", "At Pd1, Pd2 and Zn, a coarser mesh of k-points may change the gradient by up to a quarter, or by 0.04 × 10²¹ V/m² where it is small.", "We haven't compared a gradient at Pt1 and Pt2 with measurement, so the known error doesn't cover it."]}, "run_times": {"this_property": ["Our DFT code, r²SCAN single point with electric field gradients (9 atoms, 3,300 k-points): 53 s on 16 vCPUs (Intel Xeon).", "Our DFT code, r²SCAN single point with electric field gradients on a coarser k-mesh as a check (9 atoms, 1,536 k-points): 72 s on 4 vCPUs (Intel Xeon).", "Our DFT code, r²SCAN single point (9 atoms, 756 k-points): 14 s on 16 vCPUs (AMD EPYC).", "Together these used 23 vCPU-minutes."]}}